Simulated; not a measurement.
{"material": "ScAg on 3C-SiC(001)", "family": "contacts to silicon carbide", "design": {"semiconductor": "3C-SiC", "face": "(001)", "contact": "ScAg"}, "name": "ScAg on 3C-SiC(001)", "semiconductor": "3C-SiC", "semiconductor_face": "(001)", "contact": "ScAg", "contact_structure": "relaxed from COD 1509537", "contact_space_group": "Pm-3m", "spin": "none, so any magnetic order is left out", "terminating_element": null, "segregated_element": null, "method": "Periodic cells of alternating semiconductor and contact, each with two interfaces and its own orientation of the contact, which takes the strain. The learned potential PET-MAD chose each cell's endings and arrangement. Our DFT code then relaxed all but the semiconductor's middle in r²SCAN (PAW, 480 eV). A barrier joins r²SCAN's Fermi level to the bulk's HSE06 band edges through the electrostatic potential in that middle, with spin–orbit coupling in the valence edge. It and the interface energy are means of the cell's two interfaces. The interface energy is against the bulk semiconductor and the strained contact, whose strain energy is the learned potential's, at the chemical potentials given, which are in the middle of any range that is left free, and against the pure element for any added atoms. That with no reservoir has each cell at the potentials that favour it least, of those that the two crystals allow. A relaxation has settled once its forces are under 0.12 eV/Å and the next step promises under 0.03 eV, or once they are under 0.35 eV/Å and two steps have gained under 0.03 eV.", "check_against_measurements": {"summary": "This method failed its comparison with measurements on such contacts. Against 8 published barriers of cleanly laid or reacted contacts on bare 6H-SiC, it was 0.39 eV off (root mean square), and 0.18 eV too high on average. Seven more, on oxygen-covered 3C-SiC, were 0.71 eV too low. Over all 15, the difference between two contacts was 0.51 eV off, which is worse than the 0.41 eV of predicting none, and had the right sign in only 12 of 23 pairs that differ by 0.2 eV or more. Most compounds, and interface energies, are unchecked. The calculated gaps are 0.11 to 0.14 eV under the measured ones in Hara's thesis (Kyoto University). So these values are this method's, and aren't known to be a real contact's.", "properties": {}}, "notes": ["with one cell, the barrier is that of the arrangement found, and another search could give a different one", "every interface is clean and at 0 K; the search lets the outer 3 to 4 Å of each crystal mix, which for a reactive metal can take up most or all of the contact, as that may be only 11 Å thick", "the search is short and can miss the lowest arrangement, and the barriers have no image lowering or band bending", "the k-mesh is shifted to leave out the zone's centre, so states at a band's very edge aren't sampled; a negative barrier means that the Fermi level lies in the band, and its size is rough", "VASP supplied the band edges' small steps from the k-mesh to the true extrema, and the spin–orbit shift"], "caution": "Some of these results are doubtful; see the notes after them.", "electron_barrier_eV": 0.03, "hole_barrier_eV": 2.19, "hse06_band_gap_eV": 2.22, "interface_energy_J_per_m2": 1.15, "interface_energy_with_no_reservoir_J_per_m2": 1.51, "values_are": "means over the cells", "cells_without_a_result": 0, "barrier_standard_error_eV": 0.27, "barrier_standard_error_is": "from the 0.27 eV by which such a contact's cells usually scatter", "chemical_potentials_against_the_elements_eV": {"Si": -0.36, "C": -0.36, "Sc": -0.29, "Ag": -0.29}, "cells": [{"contact_face": "(100)", "contact_strains_percent": [0.8, 0.8], "area_angstrom2": 47.4, "formula": "C53Ag16Sc21Si51", "electron_barrier_eV": 0.03, "hole_barrier_eV": 2.19, "interface_energy_J_per_m2": 1.15, "rough_electron_barriers_at_the_semiconductors_upper_and_lower_faces_from_the_field_in_its_middle_eV": [0.1, -0.05], "k_mesh": [4, 4, 1], "largest_force_eV_per_angstrom": 0.082, "relaxation_settled": true, "thickest_mixed_layer_angstrom": 0.0, "contact_atoms": 37, "contact_atoms_over_3.6_angstrom_from_the_semiconductors": 26, "structure_from_the_learned_potential": {"lattice_angstrom": [[3.079, 6.157, 0.0], [-6.157, 3.079, 0.0], [1.715, 1.572, 38.604]], "species": ["Ag", "Ag", "Ag", "Ag", "Sc", "Sc", "Sc", "Sc", "Sc", "C", "C", "C", "C", "C", "Si", "Si", "Si", "Si", "Si", "C", "C", "C", "C", "C", "Si", "Si", "Si", "Si", "Si", "C", "C", "C", "C", "C", "Si", "Si", "Si", "Si", "Si", "C", "C", "C", "C", "C", "Si", "Si", "Si", "Si", "Si", "C", "C", "C", "C", "C", "Si", "Si", "Si", "Si", "Si", "C", "C", "C", "C", "C", "Si", "Si", "Si", "Si", "Si", "C", "C", "C", "C", "C", "Si", "Si", "Si", "Si", "Si", "C", "C", "C", "C", "C", "Si", "Si", "Si", "Si", "Si", "C", "C", "C", "C", "C", "Si", "Si", "Si", "Si", "Si", "C", "C", "C", "C", "C", "Si", "Si", "Si", "Si", "Si", "C", "C", "C", "Si", "Sc", "Sc", "Sc", "Sc", "Ag", "Ag", "Ag", "Ag", "Sc", "Sc", "Sc", "Sc", "Ag", "Ag", "Ag", "Ag", "Sc", "Sc", "Sc", "Sc", "Ag", "Ag", "Ag", "Ag", "Sc", "Sc", "Sc", "Sc"], "cartesian_positions_angstrom": [[-0.021, 7.579, -12.949], [-1.595, 4.467, -12.867], [2.892, 6.065, -12.867], [1.46, 3.038, -12.684], [-0.05, 1.549, -10.44], [0.032, 4.65, -10.445], [-3.107, 4.598, -10.421], [-3.039, 7.677, -10.415], [-0.002, 7.705, -10.259], [-4.62, 6.161, -9.388], [-4.622, 3.083, -9.377], [1.541, 6.158, -9.376], [-1.538, 3.087, -9.376], [-1.541, 6.154, -9.373], [0.003, 3.081, -8.19], [0.0, 0.006, -8.182], [-3.082, 6.16, -8.181], [-0.001, 6.128, -8.156], [-3.076, 3.11, -8.153], [-0.001, 7.698, -7.096], [-3.082, 7.7, -7.088], [0.002, 1.544, -7.088], [-0.001, 4.606, -7.073], [-3.08, 4.633, -7.072], [-1.536, 1.54, -5.992], [-1.542, 7.699, -5.992], [1.542, 4.618, -5.985], [-4.623, 4.622, -5.984], [-1.539, 4.619, -5.979], [-4.618, 3.08, -4.907], [1.539, 3.08, -4.903], [1.539, 6.159, -4.907], [-1.541, 3.077, -4.906], [-1.539, 6.16, -4.906], [0.0, 6.157, -3.81], [-3.079, 3.079, -3.81], [-3.079, 6.157, -3.81], [0.0, 0.0, -3.81], [0.0, 3.079, -3.81], [-3.079, 1.539, -2.721], [-3.079, 4.618, -2.721], [-3.079, 7.696, -2.721], [0.0, 1.539, -2.721], [0.0, 4.618, -2.721], [1.539, 4.618, -1.633], [-1.539, 1.539, -1.633], [-1.539, 4.618, -1.633], [-1.539, 7.696, -1.633], [-4.618, 4.618, -1.633], [1.539, 6.157, -0.544], [-1.539, 3.079, -0.544], [-1.539, 6.157, -0.544], [-4.618, 3.079, -0.544], [1.539, 3.079, -0.544], [-3.079, 6.157, 0.544], [0.0, 0.0, 0.544], [0.0, 3.079, 0.544], [0.0, 6.157, 0.544], [-3.079, 3.079, 0.544], [-3.079, 7.696, 1.633], [0.0, 1.539, 1.633], [0.0, 4.618, 1.633], [-3.079, 1.539, 1.633], [-3.079, 4.618, 1.633], [-1.539, 4.618, 2.721], [-1.539, 7.696, 2.721], [-4.618, 4.618, 2.721], [1.539, 4.618, 2.721], [-1.539, 1.539, 2.721], [-1.539, 6.157, 3.81], [-4.618, 3.079, 3.81], [1.539, 3.079, 3.81], [1.539, 6.157, 3.81], [-1.539, 3.079, 3.81], [0.0, 3.078, 4.897], [0.0, 6.156, 4.897], [-3.078, 3.078, 4.898], [-3.078, 6.154, 4.898], [0.001, -0.001, 4.898], [-3.077, 7.693, 5.988], [-3.075, 1.538, 5.989], [-0.003, 4.616, 5.99], [0.006, 1.54, 5.99], [-3.081, 4.616, 5.997], [1.538, 4.608, 7.069], [-1.533, 1.539, 7.071], [-1.535, 7.696, 7.073], [-1.541, 4.616, 7.08], [-4.619, 4.611, 7.088], [1.55, 6.147, 8.148], [-1.546, 6.163, 8.17], [-1.54, 3.076, 8.178], [1.529, 3.077, 8.183], [-4.607, 3.066, 8.186], [0.017, 6.164, 9.216], [-3.082, 9.205, 9.247], [-3.09, 6.166, 9.258], [-0.016, 3.065, 9.271], [-3.061, 3.08, 9.275], [0.008, 4.65, 10.321], [0.002, 1.482, 10.336], [0.025, 7.677, 10.344], [-3.08, 4.64, 10.368], [-3.108, 7.684, 10.406], [-1.51, 4.903, 11.392], [-1.524, 7.697, 11.427], [-4.632, 4.552, 11.449], [-1.519, 1.351, 11.449], [1.48, 4.604, 11.501], [1.241, 2.986, 12.59], [-4.388, 3.051, 12.59], [1.418, 6.083, 12.67], [-0.87, 3.151, 12.944], [-2.854, 5.131, 13.821], [-3.252, 1.642, 13.868], [0.126, 0.654, 13.9], [1.096, 4.493, 14.219], [-1.28, 3.146, 15.564], [-2.754, 7.454, 15.845], [-4.525, 4.773, 16.099], [-0.202, 6.056, 16.119], [0.868, 3.84, 17.612], [-2.24, 5.213, 17.638], [-0.747, 0.686, 17.324], [-3.686, 2.354, 17.41], [0.063, 6.213, 19.193], [-2.871, 7.691, 19.125], [-1.395, 2.877, 19.297], [-4.684, 4.515, 19.184], [0.887, 3.796, 20.896], [-2.234, 5.306, 20.882], [-0.696, 0.634, 20.916], [-3.749, 2.276, 20.909], [0.005, 6.092, 22.588], [-2.912, 7.582, 22.61], [-1.427, 3.026, 22.598], [-4.536, 4.558, 22.596], [0.91, 3.811, 24.276], [-2.261, 5.326, 24.376], [-0.681, 0.664, 24.258], [-3.76, 2.227, 24.359]]}, "structure_relaxed_in_r2scan": {"lattice_angstrom": [[3.079, 6.157, 0.0], [-6.157, 3.079, 0.0], [1.766, 1.706, 38.383]], "species": ["Ag", "Ag", "Ag", "Ag", "Sc", "Sc", "Sc", "Sc", "Sc", "C", "C", "C", "C", "C", "Si", "Si", "Si", "Si", "Si", "C", "C", "C", "C", "C", "Si", "Si", "Si", "Si", "Si", "C", "C", "C", "C", "C", "Si", "Si", "Si", "Si", "Si", "C", "C", "C", "C", "C", "Si", "Si", "Si", "Si", "Si", "C", "C", "C", "C", "C", "Si", "Si", "Si", "Si", "Si", "C", "C", "C", "C", "C", "Si", "Si", "Si", "Si", "Si", "C", "C", "C", "C", "C", "Si", "Si", "Si", "Si", "Si", "C", "C", "C", "C", "C", "Si", "Si", "Si", "Si", "Si", "C", "C", "C", "C", "C", "Si", "Si", "Si", "Si", "Si", "C", "C", "C", "C", "C", "Si", "Si", "Si", "Si", "Si", "C", "C", "C", "Si", "Sc", "Sc", "Sc", "Sc", "Ag", "Ag", "Ag", "Ag", "Sc", "Sc", "Sc", "Sc", "Ag", "Ag", "Ag", "Ag", "Sc", "Sc", "Sc", "Sc", "Ag", "Ag", "Ag", "Ag", "Sc", "Sc", "Sc", "Sc"], "cartesian_positions_angstrom": [[0.008, 7.382, -12.902], [-1.605, 4.308, -12.819], [2.724, 5.928, -12.829], [1.401, 3.023, -12.639], [-0.074, 1.553, -10.474], [0.059, 4.668, -10.472], [-3.118, 4.615, -10.423], [-3.014, 7.67, -10.405], [-0.001, 7.724, -10.27], [-4.615, 6.167, -9.355], [-4.618, 3.088, -9.356], [1.542, 6.165, -9.348], [-1.537, 3.086, -9.348], [-1.535, 6.161, -9.344], [0.005, 3.085, -8.188], [0.0, 0.016, -8.178], [-3.08, 6.161, -8.167], [-0.0, 6.134, -8.155], [-3.071, 3.108, -8.149], [0.001, 7.7, -7.084], [-3.078, 7.706, -7.082], [0.004, 1.548, -7.08], [0.001, 4.611, -7.068], [-3.078, 4.632, -7.063], [-1.535, 1.542, -5.993], [-1.54, 7.7, -5.992], [1.542, 4.62, -5.988], [-4.622, 4.624, -5.985], [-1.536, 4.62, -5.981], [-4.618, 3.081, -4.903], [1.54, 3.082, -4.9], [1.54, 6.16, -4.904], [-1.54, 3.079, -4.901], [-1.538, 6.161, -4.902], [0.0, 6.157, -3.81], [-3.079, 3.079, -3.81], [-3.079, 6.157, -3.81], [0.0, 0.0, -3.81], [0.0, 3.079, -3.81], [-3.079, 1.539, -2.721], [-3.079, 4.618, -2.721], [-3.079, 7.696, -2.721], [0.0, 1.539, -2.721], [0.0, 4.618, -2.721], [1.539, 4.618, -1.633], [-1.539, 1.539, -1.633], [-1.539, 4.618, -1.633], [-1.539, 7.696, -1.633], [-4.618, 4.618, -1.633], [1.539, 6.157, -0.544], [-1.539, 3.079, -0.544], [-1.539, 6.157, -0.544], [-4.618, 3.079, -0.544], [1.539, 3.079, -0.544], [-3.079, 6.157, 0.544], [0.0, 0.0, 0.544], [0.0, 3.079, 0.544], [0.0, 6.157, 0.544], [-3.079, 3.079, 0.544], [-3.079, 7.696, 1.633], [0.0, 1.539, 1.633], [0.0, 4.618, 1.633], [-3.079, 1.539, 1.633], [-3.079, 4.618, 1.633], [-1.539, 4.618, 2.721], [-1.539, 7.696, 2.721], [-4.618, 4.618, 2.721], [1.539, 4.618, 2.721], [-1.539, 1.539, 2.721], [-1.539, 6.157, 3.81], [-4.618, 3.079, 3.81], [1.539, 3.079, 3.81], [1.539, 6.157, 3.81], [-1.539, 3.079, 3.81], [0.0, 3.077, 4.901], [-0.0, 6.156, 4.901], [-3.079, 3.078, 4.903], [-3.078, 6.155, 4.902], [-0.0, -0.001, 4.902], [-3.078, 7.694, 5.991], [-3.077, 1.538, 5.992], [-0.005, 4.616, 5.991], [0.003, 1.539, 5.994], [-3.081, 4.615, 5.999], [1.536, 4.61, 7.076], [-1.536, 1.54, 7.081], [-1.537, 7.695, 7.083], [-1.542, 4.617, 7.089], [-4.62, 4.612, 7.096], [1.55, 6.149, 8.151], [-1.547, 6.163, 8.176], [-1.54, 3.077, 8.184], [1.526, 3.078, 8.184], [-4.61, 3.065, 8.19], [0.019, 6.166, 9.23], [-3.083, 9.21, 9.262], [-3.097, 6.166, 9.27], [-0.014, 3.067, 9.288], [-3.064, 3.079, 9.29], [0.006, 4.652, 10.331], [0.004, 1.486, 10.346], [0.026, 7.679, 10.351], [-3.088, 4.641, 10.371], [-3.107, 7.684, 10.4], [-1.523, 4.891, 11.402], [-1.528, 7.679, 11.438], [-4.632, 4.557, 11.479], [-1.515, 1.369, 11.472], [1.486, 4.61, 11.508], [1.236, 3.009, 12.585], [-4.413, 3.032, 12.591], [1.44, 6.094, 12.668], [-0.858, 3.171, 12.97], [-2.753, 5.209, 13.929], [-3.259, 1.704, 13.921], [0.136, 0.622, 13.941], [1.14, 4.506, 14.244], [-1.206, 3.148, 15.511], [-2.75, 7.45, 15.848], [-4.536, 4.807, 16.098], [-0.22, 6.052, 16.079], [0.884, 3.864, 17.575], [-2.244, 5.201, 17.577], [-0.764, 0.704, 17.305], [-3.692, 2.374, 17.37], [0.004, 6.215, 19.163], [-2.836, 7.68, 19.022], [-1.384, 2.896, 19.299], [-4.7, 4.546, 19.17], [0.894, 3.82, 20.813], [-2.261, 5.322, 20.794], [-0.721, 0.606, 20.799], [-3.757, 2.285, 20.822], [-0.071, 6.09, 22.489], [-2.86, 7.563, 22.522], [-1.429, 3.054, 22.467], [-4.541, 4.555, 22.466], [0.936, 3.827, 24.092], [-2.29, 5.326, 24.314], [-0.714, 0.646, 24.004], [-3.743, 2.226, 24.248]]}}], "notes_on_the_results": {"notes": ["at electron barriers under 0.02 eV the Fermi level is inside r²SCAN's own conduction band, whose electrons may hold the barrier up", "the search could add or remove atoms at the chemical potentials given, as if from a reservoir, and the interface energy includes what that gained; had the two crystals been their only source, with pure elements left over, the same cells would give 1.51 J/m², or less if those elements reacted in turn"]}, "run_times": ["structure search with the learned potential PET-MAD (141 atoms): 501 s on 16 vCPUs (AMD EPYC).", "r²SCAN relaxation in our DFT code (141 atoms): 226 s on 16 vCPUs (AMD EPYC).", "r²SCAN single point in our DFT code (141 atoms): 302 s on 16 vCPUs (AMD EPYC)."]}